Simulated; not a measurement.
{"material": "Hf0.75Zr0.25O2 with Gd on 12.5% of the cation sites and compensating vacancies on 3.12% of the O sites, stress-free", "series": ["Fluorite oxides with 4 Gd on cation sites and 2 anion vacancies, in a cell of 32 formula units, stress-free: the host changes", "Hf0.75Zr0.25O2 with 4 X on cation sites and 2 anion vacancies, in a cell of 32 formula units, stress-free: the element X changes", "Hf0.75Zr0.25O2 with 2n Gd on cation sites and n anion vacancies, in a cell of 32 formula units, stress-free: the number n changes"], "method": "Plane-wave PAW DFT in our DFT code, with static nuclei, in a neutral periodic cell of 32 formula units, Hf21Zr7Gd4O62. Structures were searched with the learned potential PET-MAD, which also proposed the steps, and relaxed on r²SCAN+rVV10's forces at the k-point (¼, ¼, ¼). Values in r²SCAN, PBEsol and LDA are each relaxed again in that functional, on its own lattice, and HSE06's are single points on the r²SCAN+rVV10 structures. Energies, gaps and charges are taken on four k-points that include Γ, after a search for lower electronic states, which also tries spin in the main method, and in the others if the gap is narrow. A gap is between the last filled and the first empty level there, a defect's included. The smooth cutoff is centred at 570 eV, or 510 eV in HSE06. The cell's edges are free and its angles held, but for the monoclinic phase's own. The polar phase's long axis is a, its polar and spacer layers alternate along b, and its polar axis is c. Space groups are those of the pure oxides. Each phase was tested for a plateau by relaxing its atoms further, towards 0.001 eV/Å, and then its cell if they moved, and any fall of over 0.5 meV per formula unit was kept. The cations are in one fixed quasi-random arrangement. The 4f shell of Gd is held in the core. Coordinations are Hoppe's effective ones, with their weighted bond lengths. PET-MAD tried each compensating vacancy or guest anion on each site in turn, separately in each stress-free phase. With several such vacancies that reaches only a few of their arrangements, so a phase's lowest one may lie several to tens of meV per formula unit under the one that is given. The search for the tetragonal phase leans against forms in which Hf and Zr lose their eighth bond, and of two searches for a sevenfold phase, one that keeps it whole is preferred to one that half collapses. Two cells' levels are lined up by the mean electrostatic potential at their O atoms. There is no vibrational, surface or interface energy.", "known_errors": ["The checks against measurements give mean differences, for r²SCAN+rVV10 unless another method is named. Our marks were set beforehand. A value's is in brackets, and changes between compositions or stresses have to be within 50% of their size, with 80% going the right way.", "The polar phase's lattice constants, against measured ones of HfO2 with Ce, Y or Zr and of ZrO2: 0.6% off on 16 values (mark 1%). This met our marks.", "The HSE06 gap, against a film of Hf0.5Zr0.5O2: 6% too high on 1 value (mark 10%). This met our marks.", "The tetragonal phase's energy over the monoclinic's at 0 K, against the heats of that change in hot HfO2 and ZrO2: 28% too high on 2 values (mark 30%); the change is 98% off. This missed our marks.", "Whether the dopants with which one lab found a high remanent polarisation (Y, La, Sr, Ba, Nd, Sm and Er) favour polar over monoclinic HfO2, at 6.25%, more than those with a low one (Al, Ga, In, Mg, Co and Ni): 42 of 42 pairs go the right way. This met our marks. The order within either group wasn't tested.", "Which way HfO2's phases move with more Y, Sr, Ba, Mg or Ce, against experiment: 5 of 6 go the right way. This met our marks. The wrong one is Mg's.", "Other dopants weren't checked, nor the effects of vacancies or strain.", "VASP's r²SCAN+rVV10 differs by 6% on 23 energies (of 36 meV per formula unit on average).", "In undoped crystals, on 33 energies (of 47 meV per formula unit on average), the differences from the RPA are 6% for r²SCAN+rVV10, 33% for r²SCAN, 13% for PBEsol, 35% for LDA and 50% for HSE06.", "A doped cell's stress-free phases are searched twice, the second time harder. So a lower form may remain.", "Another quasi-random arrangement of the dopants changed 84 energies between phases by 24% on average, and 28 meV per formula unit at most."], "energy_over_the_polar_phase_meV_per_formula_unit": {"monoclinic (P2₁/c)": {"r²SCAN+rVV10": -13.3, "r²SCAN": -28.4, "PBEsol": -27.7, "LDA": -14.6, "HSE06": -37.8, "methods_agree_on_the_sign": "yes"}, "antipolar orthorhombic (Pbca)": {"r²SCAN+rVV10": -2.3, "r²SCAN": -0.4, "PBEsol": -0.5, "LDA": -0.6, "HSE06": 1.3, "methods_agree_on_the_sign": "too close to tell"}, "tetragonal (P4₂/nmc)": {"r²SCAN+rVV10": -4.6, "r²SCAN": -2.6, "PBEsol": -6.0, "LDA": -23.4, "HSE06": -2.3, "methods_agree_on_the_sign": "yes"}}, "lowest_of_these": {"r²SCAN+rVV10": "monoclinic", "r²SCAN": "monoclinic", "PBEsol": "monoclinic", "LDA": "tetragonal", "HSE06": "monoclinic", "note": "In r²SCAN+rVV10 a cell that isn't counted as its phase lies lower still: the Pbcn start's end."}, "r²SCAN+rVV10_over_the_polar_phase_in_two_other_quasi_random_arrangements_searched_once_meV_per_formula_unit": [{"monoclinic": -10.9, "antipolar": -24.9, "tetragonal": -34.4}, {"monoclinic": -12.2, "antipolar": -4.6, "tetragonal": -14.3}], "changes": {"from": "Hf0.75Zr0.25O2, stress-free", "the monoclinic (P2₁/c) phase's energy over the polar phase's, in meV per formula unit": {"r²SCAN+rVV10": 28.2, "r²SCAN": 30.3, "PBEsol": 30.9, "LDA": 32.2, "HSE06": 29.7, "methods_agree_on_the_sign": "yes"}, "the antipolar orthorhombic (Pbca) phase's energy over the polar phase's, in meV per formula unit": {"r²SCAN+rVV10": 16.0, "r²SCAN": 14.1, "PBEsol": 14.9, "LDA": 16.7, "HSE06": 13.3, "methods_agree_on_the_sign": "yes"}, "the tetragonal (P4₂/nmc) phase's energy over the polar phase's, in meV per formula unit": {"r²SCAN+rVV10": -72.1, "r²SCAN": -72.0, "PBEsol": -68.8, "LDA": -77.1, "HSE06": -67.9, "methods_agree_on_the_sign": "yes"}, "the polar phase's gap, in eV": {"r²SCAN+rVV10": -0.44, "r²SCAN": -0.38, "PBEsol": -0.32, "LDA": -0.35, "HSE06": -0.44, "methods_agree_on_the_sign": "yes"}, "the polar phase's last filled and first empty levels, in eV": {"HSE06": [0.0, -0.45]}}, "phases": {"polar orthorhombic (Pca2₁)": {"search": "PET-MAD relaxed 171 starts, of which 168 kept this phase, and r²SCAN+rVV10 refined 18.", "r²SCAN+rVV10": {"a_b_c_A": [5.263, 5.075, 5.127], "volume_per_cation_site_A3": 34.23, "by_element": {"Gd": {"coordination": 6.8, "bond_A": 2.319, "bader_charge_e": 2.21}, "Hf": {"coordination": 6.5, "bond_A": 2.125, "bader_charge_e": 2.72}, "Zr": {"coordination": 6.5, "bond_A": 2.142, "bader_charge_e": 2.68}, "O": {"coordination": 3.3, "bond_A": 2.142, "bader_charge_e": -1.37}}, "mean_anion_shifts_from_fluorite_A": {"tetragonal_along_a": 0.311, "polar_along_c": 0.242, "antipolar_along_c": 0.238}, "rms_shift_from_the_pure_phase_A": 0.19}, "r²SCAN": {"a_b_c_A": [5.281, 5.087, 5.141]}, "PBEsol": {"a_b_c_A": [5.255, 5.071, 5.12]}, "LDA": {"a_b_c_A": [5.204, 5.033, 5.078]}, "gap_eV": {"r²SCAN+rVV10": 4.24, "r²SCAN": 4.29, "PBEsol": 3.8, "LDA": 3.79, "HSE06": 5.38}, "lowest_sites_found": [{"what": "anion vacancy", "bonded_sites": ["Gd", "Hf", "Hf"], "nearest_dopant_A": 2.0, "nearest_vacancy_A": 5.8}, {"what": "anion vacancy", "bonded_sites": ["Hf", "Hf", "Zr"], "nearest_dopant_A": 3.5, "nearest_vacancy_A": 5.8}]}, "monoclinic (P2₁/c)": {"search": "PET-MAD relaxed 171 starts, of which 169 kept this phase, and r²SCAN+rVV10 refined 18.", "r²SCAN+rVV10": {"a_b_c_A": [5.31, 5.157, 5.218], "angles_deg": [90.0, 90.0, 98.8], "volume_per_cation_site_A3": 35.3, "by_element": {"Gd": {"coordination": 6.7, "bond_A": 2.308, "bader_charge_e": 2.2}, "Hf": {"coordination": 6.6, "bond_A": 2.124, "bader_charge_e": 2.71}, "Zr": {"coordination": 6.4, "bond_A": 2.129, "bader_charge_e": 2.67}, "O": {"coordination": 3.4, "bond_A": 2.139, "bader_charge_e": -1.36}}}, "r²SCAN": {"a_b_c_A": [5.337, 5.177, 5.224], "angles_deg": [90.0, 90.0, 99.0]}, "PBEsol": {"a_b_c_A": [5.313, 5.159, 5.211], "angles_deg": [90.0, 90.0, 99.2]}, "LDA": {"a_b_c_A": [5.258, 5.113, 5.173], "angles_deg": [90.0, 90.0, 99.1]}, "gap_eV": {"r²SCAN+rVV10": 4.07, "r²SCAN": 4.11, "PBEsol": 3.61, "LDA": 3.57, "HSE06": 5.18}, "last_filled_and_first_empty_levels'_shifts_from_the_polar_phase_eV": {"HSE06": [-0.02, -0.21]}, "lowest_sites_found": [{"what": "anion vacancy", "bonded_sites": ["Gd", "Hf", "Zr"], "nearest_dopant_A": 2.1, "nearest_vacancy_A": 5.5}, {"what": "anion vacancy", "bonded_sites": ["Hf", "Hf", "Zr"], "nearest_dopant_A": 3.6, "nearest_vacancy_A": 5.5}]}, "antipolar orthorhombic (Pbca)": {"search": "PET-MAD relaxed 171 starts, of which 171 kept this phase, and r²SCAN+rVV10 refined 18.", "r²SCAN+rVV10": {"a_b_c_A": [5.262, 5.06, 5.125], "volume_per_cation_site_A3": 34.11, "by_element": {"Gd": {"coordination": 6.7, "bond_A": 2.315, "bader_charge_e": 2.21}, "Hf": {"coordination": 6.6, "bond_A": 2.126, "bader_charge_e": 2.72}, "Zr": {"coordination": 6.6, "bond_A": 2.146, "bader_charge_e": 2.68}, "O": {"coordination": 3.4, "bond_A": 2.143, "bader_charge_e": -1.37}}}, "r²SCAN": {"a_b_c_A": [5.274, 5.074, 5.14]}, "PBEsol": {"a_b_c_A": [5.255, 5.056, 5.119]}, "LDA": {"a_b_c_A": [5.208, 5.017, 5.076]}, "gap_eV": {"r²SCAN+rVV10": 4.26, "r²SCAN": 4.31, "PBEsol": 3.8, "LDA": 3.79, "HSE06": 5.38}, "last_filled_and_first_empty_levels'_shifts_from_the_polar_phase_eV": {"HSE06": [-0.06, -0.05]}, "lowest_sites_found": [{"what": "anion vacancy", "bonded_sites": ["Gd", "Hf", "Hf"], "nearest_dopant_A": 2.0, "nearest_vacancy_A": 5.3}, {"what": "anion vacancy", "bonded_sites": ["Hf", "Hf", "Zr"], "nearest_dopant_A": 3.5, "nearest_vacancy_A": 5.3}]}, "tetragonal (P4₂/nmc)": {"search": "PET-MAD relaxed 179 starts, of which 178 kept this phase, and r²SCAN+rVV10 refined 18.", "r²SCAN+rVV10": {"a_b_c_A": [5.125, 5.118, 5.127], "volume_per_cation_site_A3": 33.62, "by_element": {"Gd": {"coordination": 7.8, "bond_A": 2.351, "bader_charge_e": 2.22}, "Hf": {"coordination": 6.7, "bond_A": 2.143, "bader_charge_e": 2.73}, "Zr": {"coordination": 7.1, "bond_A": 2.16, "bader_charge_e": 2.69}, "O": {"coordination": 3.5, "bond_A": 2.166, "bader_charge_e": -1.37}}, "rms_shift_from_the_pure_phase_A": 0.24, "share_of_Hf_and_Zr_with_eight_bonds_of_those_that_vacancies_allow": 0.81}, "r²SCAN": {"a_b_c_A": [5.142, 5.188, 5.128]}, "PBEsol": {"a_b_c_A": [5.119, 5.113, 5.116]}, "LDA": {"a_b_c_A": [5.061, 5.064, 5.08]}, "gap_eV": {"r²SCAN+rVV10": 4.61, "r²SCAN": 4.5, "PBEsol": 4.09, "LDA": 4.11, "HSE06": 5.77}, "last_filled_and_first_empty_levels'_shifts_from_the_polar_phase_eV": {"HSE06": [-0.01, 0.39]}, "note": "It's nearer to the cubic phase than to the tetragonal one, and that shift is from the cubic one.", "lowest_sites_found": [{"what": "anion vacancy", "bonded_sites": ["Hf", "Hf", "Zr", "Zr"], "nearest_dopant_A": 4.2, "nearest_vacancy_A": 5.7}, {"what": "anion vacancy", "bonded_sites": ["Hf", "Hf", "Hf", "Zr"], "nearest_dopant_A": 4.2, "nearest_vacancy_A": 5.7}]}, "non-polar orthorhombic (Pbcn)": {"search": "PET-MAD relaxed 387 starts, of which 131 kept this phase, and r²SCAN+rVV10 refined 12.", "not_found": "In r²SCAN+rVV10 it relaxed to a structure nearer to the cubic phase. It ended 0.41 Å rms from the pure cubic phase, with 11 atoms over 0.7 Å from its sites, and 23% of the way to the monoclinic phase. That end lies at -19.1 meV per formula unit from the polar phase."}}, "r²SCAN+rVV10_structure_of_the_polar_phase": {"cell_A": [[10.526, 0.0, 0.0], [0.0, 10.15, 0.0], [0.0, 0.0, 10.253]], "fractional_positions": {"Gd": "0.0142 0.0034 0.9986; 0.2385 0.5161 0.2686; 0.4997 0.5104 0.5014; 0.4870 0.7462 0.7528", "Hf": "0.0163 0.0100 0.4935; 0.9815 0.2425 0.7505; 0.0082 0.5061 0.5066; 0.9823 0.7417 0.2493; 0.2366 0.0091 0.7377; 0.2612 0.2285 0.9806; 0.2643 0.2434 0.4992; 0.2315 0.5083 0.7519; 0.2396 0.7477 0.5163; 0.5204 0.0078 0.0014; 0.5033 0.2336 0.2543; 0.4885 0.2473 0.7574; 0.5177 0.5054 0.9936; 0.4919 0.7384 0.2325; 0.7391 0.0045 0.2508; 0.7390 0.0099 0.7513; 0.7671 0.2423 0.0009; 0.7710 0.2445 0.4976; 0.7337 0.5092 0.7479; 0.7682 0.7347 0.9947; 0.7619 0.7401 0.4966", "Zr": "0.9845 0.2437 0.2462; 0.0184 0.5063 0.0018; 0.9798 0.7390 0.7490; 0.2359 0.0101 0.2498; 0.2651 0.7395 0.0009; 0.5221 0.0221 0.5168; 0.7315 0.5079 0.2498", "O": "0.1449 0.1509 0.1228; 0.1191 0.1510 0.3728; 0.1346 0.1418 0.6178; 0.1258 0.1463 0.8603; 0.0755 0.4038 0.1773; 0.1747 0.4135 0.4569; 0.0635 0.4092 0.6892; 0.1871 0.4043 0.9347; 0.1282 0.6548 0.1263; 0.1031 0.6468 0.3853; 0.1214 0.6396 0.6315; 0.1156 0.6370 0.8764; 0.0717 0.9089 0.1911; 0.1828 0.9142 0.4221; 0.0798 0.8970 0.6592; 0.1913 0.8939 0.8991; 0.3881 0.1375 0.1242; 0.3771 0.0955 0.3794; 0.3881 0.1284 0.6258; 0.3695 0.0953 0.8711; 0.3913 0.3536 0.3685; 0.3233 0.3505 0.6694; 0.4274 0.3373 0.9304; 0.3908 0.6026 0.1266; 0.3676 0.6772 0.3828; 0.3558 0.6161 0.6301; 0.3638 0.5989 0.8826; 0.3244 0.8502 0.1778; 0.3411 0.8778 0.6281; 0.4355 0.8395 0.9498; 0.6417 0.1382 0.1270; 0.6233 0.1422 0.3791; 0.6376 0.1541 0.6252; 0.6161 0.1435 0.8774; 0.5600 0.4012 0.1672; 0.6727 0.3947 0.4145; 0.5682 0.4114 0.6914; 0.6824 0.4031 0.9262; 0.6337 0.6399 0.1202; 0.6158 0.6493 0.3648; 0.6389 0.6430 0.6207; 0.6264 0.6364 0.8782; 0.5681 0.9141 0.1808; 0.6607 0.9003 0.4261; 0.5757 0.9284 0.6806; 0.6823 0.9071 0.9271; 0.8805 0.1114 0.1322; 0.8664 0.1042 0.3779; 0.8882 0.1049 0.6248; 0.8612 0.1144 0.8716; 0.8184 0.3462 0.1743; 0.9300 0.3428 0.4243; 0.8200 0.3440 0.6712; 0.9364 0.3360 0.9309; 0.8832 0.6071 0.1244; 0.8607 0.6047 0.3757; 0.8786 0.6074 0.6248; 0.8681 0.5957 0.8737; 0.8188 0.8425 0.1713; 0.9233 0.8464 0.4231; 0.8184 0.8448 0.6725; 0.9250 0.8288 0.9175"}}, "notes_on_the_results": {"doubts": ["Of the Hf and Zr that could have eight bonds in the tetragonal cell, fewer keep them in r²SCAN (38%) than in r²SCAN+rVV10 (81%). So that cell has distorted there, and part of the difference between the functionals is one of structure."]}, "run_times": ["one phase's search with PET-MAD, and its r²SCAN+rVV10 relaxations in our DFT code, 20 runs (94 atoms): 768 to 8,141 s each on 8 vCPUs (AMD EPYC, AMD EPYC 9755, Intel Xeon, Intel Xeon 6975P-C).", "tighter r²SCAN+rVV10 relaxations of the phases in our DFT code, 12 runs (94 atoms): 65 to 122 s each on 8 vCPUs (AMD EPYC 9755).", "r²SCAN+rVV10 single points in our DFT code, with a search for lower electronic states and Bader charges (94 atoms): 2,523 s on 8 vCPUs (AMD EPYC 9755).", "the phases, bands and saddle relaxed again in r²SCAN, in our DFT code, with steps from PET-MAD (94 atoms): 2,971 s on 8 vCPUs (AMD EPYC 9755).", "tighter r²SCAN relaxations of the phases in our DFT code (94 atoms): 321 s on 8 vCPUs (AMD EPYC 9755).", "r²SCAN single points in our DFT code, with a search for lower electronic states (94 atoms): 1,114 s on 8 vCPUs (AMD EPYC 9755).", "the phases, bands and saddle relaxed again in PBEsol, in our DFT code, with steps from PET-MAD (94 atoms): 1,797 s on 8 vCPUs (AMD EPYC 9755).", "tighter PBEsol relaxations of the phases in our DFT code (94 atoms): 231 s on 8 vCPUs (AMD EPYC 9755).", "PBEsol single points in our DFT code, with a search for lower electronic states (94 atoms): 538 s on 8 vCPUs (AMD EPYC 9755).", "the phases, bands and saddle relaxed again in LDA, in our DFT code, with steps from PET-MAD (94 atoms): 2,030 s on 8 vCPUs (AMD EPYC 9755).", "tighter LDA relaxations of the phases in our DFT code (94 atoms): 185 s on 8 vCPUs (AMD EPYC 9755).", "LDA single points in our DFT code, with a search for lower electronic states (94 atoms): 458 s on 8 vCPUs (AMD EPYC 9755).", "HSE06 single points in our DFT code, with a search for lower electronic states, 3 runs (94 atoms): 14 to 74 s each on one H100.", "r²SCAN+rVV10 single points in our DFT code, with a search for lower electronic states, 2 runs (94 atoms): 279 to 328 s each on 8 vCPUs (AMD EPYC 9755)."]}